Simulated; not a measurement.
{"formula": "Rb4Ge(P2S6)2", "space_group": "C2/c", "property": "the band gap in LAK, TASK, mTASK or HLE17, semilocal stand-ins for a hybrid", "method": {"name": "a meta-GGA made for gaps, starting from the crystal as relaxed in r²SCAN+rVV10", "program": "VASP 6.6.1", "settings": {"functional": "TASK"}, "run_in": "TASK", "in_general": "Each meta-GGA is self-consistent on the ground state's structure and magnetic order, without spin–orbit coupling. Against measured gaps, our mean signed errors for s–p semiconductors and for insulators over 4.5 eV were: TASK +0.1 and −0.5 eV, mTASK +0.4 and +0.5, LAK −0.2 and −2.4, HLE17 −0.3 and −1.7, and r²SCAN −0.6 and −2.5. All were low for oxides with empty d shells, and TASK averaged −0.7 in oxides and fluorides. VASP gives the levels, and our own scripts find the band edges. Any check in GPAW calls Libxc through a wrapper of our own for LAK and HLE17, and makes some of its PAW files afresh."}, "structure": {"cell": {"a": 12.175, "b": 7.989, "c": 23.532, "beta": 100.16}, "sites": [["Rb", "8f", 0.0913, 0.0756, 0.1874], ["Rb", "8f", 0.1873, 0.4783, 0.5479], ["Ge", "4e", 0, 0.5268, 0.25], ["P", "8f", 0.0913, 0.2959, 0.8726], ["P", "8f", 0.1483, 0.4357, 0.3843], ["S", "8f", 0.0442, 0.2997, 0.4204], ["S", "8f", 0.0693, 0.3414, 0.6809], ["S", "8f", 0.0705, 0.2141, 0.9484], ["S", "8f", 0.1425, 0.3686, 0.2936], ["S", "8f", 0.1843, 0.1656, 0.8267], ["S", "8f", 0.1938, 0.0624, 0.5779]], "relaxed_in": "r²SCAN+rVV10", "starting_structure": "a measured one from the Crystallography Open Database"}, "values": {"band_gap_in_TASK_in_eV": 2.92, "excess_of_the_least_direct_gap_over_the_band_gap_in_TASK_in_eV": 0.04}, "notes_on_the_results": {"notes": ["Band gap in TASK, by VASP, on the structure that r²SCAN+rVV10 gave: 2.92 eV, indirect, from a point near k = (0.5, 0, −0.5) to Γ. At their nearest, the two edges' k-points lie 0.27 Å⁻¹ apart. The least direct gap is 2.97 eV, at Γ. Here k is in the reciprocal axes of the conventional cell.", "Band gap in r²SCAN+rVV10 itself, by our DFT code in the ground state: 2.44 eV, indirect, from a point near k = (0.48, 0, −0.48) to a point near k = (0, 0.08, 0)."]}, "run_times": {"this_calculation": ["VASP, TASK ground state and band-edge search (42 atoms, 12 k-points): 48 min on 16 vCPUs (AMD EPYC)."]}}